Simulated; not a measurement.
{"formula": "Na3AmF8", "space_group": "I4/mmm", "property": "band gap", "method": {"name": "HSE06, without phonons or spin–orbit coupling", "program": "our DFT code", "known_error": "We have no test on such magnets, and in our tests on four magnetic dioxides of actinides HSE06 missed the measured gap by 0.3 eV on average."}, "notes": ["The least direct gap is taken within one spin.", "With americium this gap may depend on the code: in our one test, of its diiodide, VASP's was 0.4 eV narrower than our DFT code's.", "Spin–orbit coupling, which is left out, splits a partly filled f shell, and may change this gap markedly.", "Coordinates of k are in the reciprocal axes of the conventional cell.", "The remaining notes are on the crystal's structure and ground state.", "Nearly all the compounds of Am from which the hull is built are copies of like elements' compounds, so a missing competing phase is likelier than usual.", "A partly filled 5f shell has several states in r²SCAN, and a calculation can end in one that is up to 0.1 eV per atom above the lowest, with another gap and another ranking of the magnetic orders. In our tests against measurement, r²SCAN bound trivalent americium too weakly, by about 0.8 eV for each Am atom, and tetravalent by 0.4. So it can make americium divalent where it really isn't.", "r²SCAN puts the filled 5f levels of americium too high and the empty ones too low, so the real gap may be much wider than r²SCAN's, as it was by 1.5 to 2 eV in our tests of three dioxides.", "r²SCAN can choose the wrong magnetic order, or give one to a crystal that really has none."], "caution": "The crystal's structure or ground state is in some doubt; see the notes after the results.", "structure": {"cell": {"a": 5.397, "c": 10.652}, "sites": [["Na", "2a", 0, 0, 0], ["Na", "4d", 0, 0.5, 0.25], ["Am", "2b", 0, 0, 0.5], ["F", "16m", 0.2336, 0.2336, 0.3831]], "relaxed_in": "r²SCAN", "starting_structure": "a calculated one, made by putting other elements into a structure from the Materials Project or the Crystallography Open Database, with its cell estimated from like compounds, by learned potentials and a fit to DFT's volumes"}, "values": {"band_gap_eV": 2.21, "gap_type": "indirect", "valence_top_at": "zone-boundary point k = (0.5, 0, 0.5)", "conduction_bottom_at": "zone-boundary point k = (0, 0, 1)", "least_direct_gap_eV": 2.24, "least_direct_gap_at": "zone-boundary point k = (0.5, 0, 0.5)", "band_gap_with_spin_orbit_eV": null}, "ground_state": {"method": "r²SCAN", "program": "our DFT code", "energy_above_hull_meV_per_atom": 0, "band_gap_eV": 0.76, "band_gap_with_spin_orbit_eV": 0.73, "magnetic_order": "ferromagnetic", "kind_of_order_is_decided_in_this_method": false}, "repeats": [{"of": "relaxation and ground state", "report": ["Where the record gives no value, any figure that this repeat has for it isn't a value either.", "VASP relaxed Na₃AmF₈ again in r²SCAN, from our DFT code's structure but with its own starting spins, with VASP's own PAW files and energies of the elements. Our DFT code's values are in brackets.", "It has space group I4/mmm, with a = 5.387 Å (5.397 Å), c = 10.631 Å (10.652 Å), and no atom shifted by more than 0.003 Å within the cell.", "Formation energy: −3.141 eV per atom (−3.092).", "Volume: 12.85 Å³ per atom (12.93).", "Gap in HSE06: 2.25 eV (2.21).", "Gap in r²SCAN: 0.77 eV (0.76).", "Net moment: 4.00 μB per formula unit (4.00).", "Largest site moment: 3.76 μB (3.79).", "In r²SCAN the two codes' formation energies differed by 0.02 to 0.12 eV per atom in over a third of the compounds of Ce and U to Cm that were tested. The cause may lie in their PAW files, or in f electrons that settle in different orbitals, which neither code searches for.", "Magnetism: undecided, since the lowest states are too close to rank with confidence. One has opposed spins and no net moment, and the results here are for another, which is ferromagnetic, with a net moment of 4.00 μB per formula unit (μ₀M = 0.302 T). The moments within atomic spheres, whose radii are about 0.4 of each atom's shortest bond and so grow with it, are Am 3.76 μB.", "No state is clearly lower than this one, of those found from 11 collinear starts. On one structure close to the final one, rougher runs with fewer k-points give the states these energies in meV per Am, by the share of Am–Am pairs that are opposed: all at 5.34 Å, all at 5.43 Å and half at 6.54 Å, −11.5; parallel, 0; none at 5.34 Å, all at 5.43 Å and half at 6.54 Å, +1.0; all at 5.34 Å, none at 5.43 Å and half at 6.54 Å, +1.1. With each relaxed and with the full k-points, the best other state lies 0.8 meV per Am lower. That is within these runs' error, and here parallel spins are shown. The list leaves out further states, from +10.8 up.", "The written symmetry leaves electrons in a partly filled degenerate level, so strains that split it were tried too, and led to this state.", "Parallel spins gain 216 meV per Am on leaving the crystal's symmetry, under which the electrons share a degenerate level's orbitals equally. That comes from filling some of those orbitals rather than others, together with the distortion, and mostly from the filling if the atoms hardly move.", "Spin–orbit coupling, which is left out here, splits an f shell's levels by itself, so the real crystal may have no such gain and no such distortion.", "That distortion strains the crystal by up to 0.8%, which is averaged out in the structure above.", "For the gap, VASP ran HSE06 on a coarse k-mesh. Its gap is corrected by the change in our DFT code's from that mesh to the ground state's, which is under 0.01 eV."], "run_times": {"this_calculation": ["Our DFT code, HSE06 single point with band energies (12 atoms, 16 k-points, bands at 2 k-points, spin-polarised): 36 s on 16 vCPUs (AMD EPYC)."]}}], "notes_on_the_results": {"notes": ["Both edges belong to the majority spin.", "HSE06 with spin–orbit coupling isn't set up here for magnets. The change that the coupling makes in r²SCAN would leave a gap of 2.18 eV, but what it does to this partly filled shell there needn't hold in HSE06.", "The remaining notes are on the crystal's structure and ground state.", "The ground state's moments on americium are the spins alone, without the orbital moments that spin–orbit coupling brings. The real moments on americium, and their order, may be quite different, or they may vanish.", "The magnetic order is undecided, since the lowest states are too close to rank with confidence.", "A distortion to a lower symmetry strains the crystal by up to 0.8%, which is averaged out in the structure that is given.", "A run with spin–orbit coupling can settle in several states, so it was started both afresh and from the saved density of a run without the coupling. The start from the density gives the values with the coupling, since it ended 34 meV per Am atom below the fresh start, which had a gap of 0.74 eV. These starts can't rule out a still lower state. Each run that read the density was on our DFT code, and its time includes a repeat of the run that saved it."]}, "run_times": {"this_property": ["Our DFT code, HSE06 single point with band energies, 2 runs (12 atoms, 48 k-points, bands at 2 k-points, spin-polarised): 11 to 14 min each on 16 vCPUs.", "Our DFT code, PBEsol+U single point, 2 runs (12 atoms, 16 k-points, spin-polarised): 6 to 9 s each on 4 vCPUs (Intel Xeon).", "Our DFT code, PBEsol+U search for the lowest filling of the orbitals (12 atoms, 16 k-points, spin-polarised, light settings): 51 s on 4 vCPUs (Intel Xeon).", "Together these used 6.9 vCPU-hours."]}}